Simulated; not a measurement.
{"formula": "Pd9AuTe2", "space_group": "P4/mmm", "property": "orbital make-up of the electronic states", "method": {"name": "r²SCAN, with Löwdin's projections of the states", "program": "our DFT code", "known_error": "In our tests on 61 crystals, our DFT code and VASP agreed within 0.05 eV on a centre and 1 point on a share nine times in ten, but another choice of orbitals often changes a share by 10 to 60% of itself, and typically moves a centre by 0.1 eV, or by 0.3 for an early metal's d and 0.7 for a metal's p."}, "notes": ["Our DFT code projects the states on free atoms' orbitals, made orthogonal by Löwdin's method, and our own script averages over energy, so counts and shares are approximate.", "A shell's centre is the mean energy of the middle 80% of its filled states, over all its element's atoms, and its marks are the means around their 10% and 90% points. Its count includes its share of the bonds, so a formally empty shell has one too.", "Energies are from the Fermi level, and states are counted down to −12 eV, or −17 for Te 5s and Te 5p. A shell may have gaps between its marks, so its centre is a mean and needn't be a level. Weight in a distant band can pull a mark far out, and the centre too.", "Densities of states are of both spins, and are converged to about 5%, except beside narrow peaks and in dips. Those at the Fermi level are averaged over about 0.1 eV, so beside a steep edge they take in its tail.", "The rest of the states lies in shells that aren't named, such as most elements' outer s, or in no orbital, as between the atoms. Most metals' empty p shells aren't projected on, so their neighbours' counts and shares take in part of that weight.", "These states are calculated without spin–orbit coupling, which would split Au 5d and Te 5p."], "values": {"filled_shells": {"Pd 4d": {"electrons_per_atom": 9.3, "centre_eV": -2.61, "lower_mark_eV": -4.8, "upper_mark_eV": -0.8}, "Au 5d": {"electrons_per_atom": 9.7, "centre_eV": -4.07, "lower_mark_eV": -5.3, "upper_mark_eV": -1.4}, "Te 5s": {"electrons_per_atom": 1.8, "centre_eV": -12.49, "lower_mark_eV": -13.6, "upper_mark_eV": -3.4}, "Te 5p": {"electrons_per_atom": 3.7, "centre_eV": -5.51, "lower_mark_eV": -7.0, "upper_mark_eV": -1.7}}, "states_at_the_fermi_level_per_eV_per_atom": 0.59, "mean_states_per_eV_per_atom_in_ranges_from_the_fermi_level": {"−1.5 to 0 eV": 1.27, "−0.3 to 0 eV": 0.62, "0 to 0.3 eV": 0.55, "0 to 1.5 eV": 0.42}, "shares_at_the_fermi_level_percent": {"Pd 4d": 69, "Te 5p": 21, "Au 5d": 2, "Te 5s": 1, "the rest": 7}, "states_at_the_fermi_level_per_eV_per_atom_of_its_element": {"Pd 4d": 0.54, "Au 5d": 0.11, "Te 5s": 0.04, "Te 5p": 0.75}}, "structure": {"cell": {"a": 4.042, "c": 11.963}, "sites": [["Pd", "1a", 0, 0, 0], ["Pd", "2e", 0, 0.5, 0.5], ["Pd", "2g", 0, 0, 0.3386], ["Pd", "4i", 0, 0.5, 0.1647], ["Au", "1c", 0.5, 0.5, 0], ["Te", "2h", 0.5, 0.5, 0.3189]], "relaxed_in": "r²SCAN", "starting_structure": "a calculated one from the Alexandria database"}, "ground_state": {"method": "r²SCAN", "program": "our DFT code", "energy_above_hull_meV_per_atom": 45, "magnetic_order": "none"}, "notes_on_the_results": {"notes": ["Within 1.5 eV of the Fermi level the density of states, per eV and atom and averaged over about 0.1 eV, is highest (1.80) at −1.25 eV. Within 1.5 eV of the Fermi level it is lowest (0.26) at +1.00 eV."]}, "run_times": {"this_property": ["Our DFT code, r²SCAN single point with density of states (12 atoms, 243 k-points, 1,536-point k-mesh for the density of states): 53 s on 16 vCPUs (Intel Xeon)."]}}